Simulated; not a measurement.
{"formula": "Na3InPu3Se8", "space_group": "R-3m", "property": "orbital make-up of the electronic states", "method": {"name": "r²SCAN+rVV10, with Löwdin's projections of the states", "program": "our DFT code", "known_error": "In our tests on 61 crystals, our DFT code and VASP agreed within 0.05 eV on a centre and 1 point on a share nine times in ten, but another choice of orbitals often changes a share by 10 to 60% of itself, and typically moves a centre by 0.1 eV, or by 0.3 for an early metal's d and 0.7 for a metal's p."}, "notes": ["Our DFT code projects the states on free atoms' orbitals, made orthogonal by Löwdin's method, and our own script averages over energy, so counts and shares are approximate.", "A shell's centre is the mean energy of the middle 80% of its filled states, over all its element's atoms, and its marks are the means around their 10% and 90% points. Its count includes its share of the bonds, so a formally empty shell has one too.", "Energies are from the Fermi level, and states are counted down to −12 eV, or −17 for In 5s, In 5p, Pu 6d and Se 4p. A shell may have gaps between its marks, so its centre is a mean and needn't be a level. Weight in a distant band can pull a mark far out, and the centre too.", "In reality the 5f states of Pu are much changed by spin–orbit coupling and by correlation, which are left out, so their figures are only a rough guide.", "Densities of states are of both spins, and are converged to about 5%, except beside narrow peaks and in dips. Those at the Fermi level are averaged over about 0.1 eV, so beside a steep edge they take in its tail.", "The rest of the states lies in shells that aren't named, such as most elements' outer s, or in no orbital, as between the atoms. Most metals' empty p shells aren't projected on, so their neighbours' counts and shares take in part of that weight.", "The d shell of Pu is wide enough to take in part of the neighbours' states, so its weight in the filled states and at the Fermi level can be too high.", "These states are calculated without spin–orbit coupling, which would split In 5p and Se 4p.", "The remaining notes are on the crystal's structure and ground state.", "A partly filled 5f shell has several states in r²SCAN, and a calculation can end in one that is up to 0.1 eV per atom above the lowest, with another gap and another ranking of the magnetic orders.", "r²SCAN+rVV10 can give a metal moments that are too large, or that the real one lacks, and can choose the wrong order."], "caution": "The crystal's structure or ground state is in some doubt; see the notes after the results.", "structure": {"cell": {"a": 8.28, "c": 20.521}, "sites": [["Na", "9d", 0.5, 0, 0.5], ["In", "3a", 0, 0, 0], ["Pu", "9e", 0.5, 0, 0], ["Se", "6c", 0, 0, 0.2541], ["Se", "18h", 0.1619, 0.8381, 0.0759]], "relaxed_in": "r²SCAN+rVV10", "starting_structure": "a calculated one from the Alexandria database"}, "values": {"filled_shells": {"In 5s": {"electrons_per_atom": 0.9, "centre_eV": -5.94, "lower_mark_eV": -11.3, "upper_mark_eV": -4.7}, "In 5p": {"electrons_per_atom": 1.6, "centre_eV": null, "lower_mark_eV": null, "upper_mark_eV": -2.3}, "Pu 6d": {"electrons_per_atom": 2.1, "centre_eV": null, "lower_mark_eV": null, "upper_mark_eV": -1.8}, "Pu 5f": {"electrons_per_atom": 5.2, "centre_eV": -1.29, "lower_mark_eV": -2.3, "upper_mark_eV": -0.3}, "Se 4p": {"electrons_per_atom": 4.6, "centre_eV": -2.44, "lower_mark_eV": -3.8, "upper_mark_eV": -1.2}}, "states_at_the_fermi_level_per_eV_per_atom": 0.57, "mean_states_per_eV_per_atom_in_ranges_from_the_fermi_level": {"−1.5 to 0 eV": 0.81, "−0.3 to 0 eV": 0.44, "0 to 0.3 eV": 0.22, "0 to 1.5 eV": 0.35}, "shares_at_the_fermi_level_percent": {"Pu 5f": 95, "Se 4p": 3, "Pu 6d": 1, "the rest": 1}, "states_at_the_fermi_level_per_eV_per_atom_of_its_element": {"In 5s": 0.006, "In 5p": 0.001, "Pu 6d": 0.04, "Pu 5f": 2.71, "Se 4p": 0.034}}, "ground_state": {"method": "r²SCAN+rVV10", "program": "our DFT code", "energy_above_hull_meV_per_atom": 38, "magnetic_order": "ferromagnetic", "kind_of_order_is_decided_in_this_method": false}, "notes_on_the_results": {"notes": ["Part of In 5p lies far down, among the s bands, which pull its lower mark down to −12.5 eV, and can pull its centre too, which comes out at −5.54 eV, so neither is given as a value.", "Part of Pu 6d lies far down, among the s bands, which pull its lower mark down to −12.6 eV, and can pull its centre too, which comes out at −4.54 eV, so neither is given as a value.", "Within 1.5 eV of the Fermi level the density of states, per eV and atom and averaged over about 0.1 eV, is highest (1.76) at −1.20 eV. It stays above half of that from −2.88 to −0.93 eV, which reaches beyond those 1.5 eV. Unaveraged, it is under 0.002, as in a gap or a very light band, from about +0.04 to +0.34 eV.", "The remaining notes are on the crystal's structure and ground state.", "The ground state's moments on plutonium are the spins alone, without the orbital moments that spin–orbit coupling brings. The real moments on plutonium, and their order, may be quite different, or they may vanish.", "The magnetic order is undecided, since the lowest states are too close to rank with confidence.", "The ground state's Fermi level lies less than 0.1 eV below a gap of about 0.4 eV, with 1 hole between them for every 15 atoms. r²SCAN puts the filled 5f levels of plutonium too high and the empty ones too low, which can close a gap, and then makes its magnetic order unreliable."]}, "run_times": {"this_property": ["Our DFT code, r²SCAN+rVV10 single point with density of states (15 atoms, 6×6×6 k-mesh, 10×10×10 k-mesh for the density of states, spin-polarised): 2.6 min on 16 vCPUs (Intel Xeon)."]}}